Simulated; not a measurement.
{"series": "Pt(cyclo[C(CH2)CHCHCHCH])*, on the clean faces of conductors", "what_changes": "the face", "about": "These values are gathered from the members' own records, and the series may have further members that aren't given here. A pair of members is compared in the methods that have both. The methods disagree on it if two put it in opposite orders, each by more than any stated margin, and it's otherwise too close to tell if one is within that margin. Signs are counted likewise. A percentage is null where the mean size is within the margin. Agreement between methods doesn't show that they're right.", "quantities": [{"quantity": "the energy of Pt(solid) + 6 CH4(g) → Pt(cyclo[C(CH2)CHCHCHCH])* + 9 H2(g), in eV", "methods_and_checks": ["Plane-wave PAW DFT. rev-vdW-DF2 made the structures and vibrations, from starts that learned potentials proposed, and r²SCAN+rVV10, optB88-vdW and RPBE are single points on those structures. optB88-vdW is close kin to rev-vdW-DF2, so their agreement shows little, and RPBE has no dispersion, so it binds large fragments too weakly. A star marks what is adsorbed. Each fragment is alone in its cell on a clean face, where a film that grows is crowded and rough. Energies are electronic, with no zero-point energy unless they say so. Against 9 binding energies of H, O and small molecules on Ru, Rh and Ir, derived from measurements, the mean absolute error was 0.33 eV (29% of the mean size) in rev-vdW-DF2, 0.49 (43%) in r²SCAN+rVV10, 0.33 (29%) in optB88-vdW and 0.29 (25%) in RPBE. In rev-vdW-DF2, all of them were too strong. RPBE's error is mostly that of NH₃ and two alkanes, which it binds too weakly or not at all. In rev-vdW-DF2, 7 differences between them of over 0.2 eV (0.61 on average) were 25% off, and 100% had the right sign. So rev-vdW-DF2 missed our pass mark (0.2 eV and 25%, with differences under 50% off and 85% right in sign). Trends between faces are barely tested. No measured case had a halogen, a precursor or a large ligand, or was on Mo or a compound. In all 26 whole reactions that were checked against tabulated enthalpies (of metal halides, carbonyls and RuO₄), all four methods put the way from the gaseous precursor to the film too far uphill, by a mean 1.6 to 1.9 eV a molecule (47% to 57% of the mean size). Their spread doesn't show this error, and how it's shared among the steps is unknown."], "members": [{"member": "Pt(111)", "note": "It has a ring that lies on the slab, and holds its Pt by only one carbon, so it's well on the way to splitting.", "rev-vdW-DF2": 5.75, "r²SCAN+rVV10": 6.19, "optB88-vdW": 5.8, "RPBE": 7.92}, {"member": "PtSi(011)", "rev-vdW-DF2": 5.04, "r²SCAN+rVV10": 5.52, "optB88-vdW": 5.06, "RPBE": 6.71}], "agreement": {"margin": 0.05, "all methods but RPBE": {"on_each_member's_sign": {"agree": 2, "disagree": 0}, "on_each_pair's_order": {"agree": 1, "disagree": 0}}, "all methods": {"on_each_member's_sign": {"agree": 2, "disagree": 0}, "on_each_pair's_order": {"agree": 1, "disagree": 0}}, "r²SCAN+rVV10 against rev-vdW-DF2": {"on_each_member's_sign": {"agree": 2, "disagree": 0}, "on_each_pair's_order": {"agree": 1, "disagree": 0}, "mean_difference": 0.46, "mean_absolute_difference_as_percent_of_the_mean_size": 8.5, "mean_absolute_difference_in_changes_between_members_as_percent_of_their_mean_size": 5.6}, "optB88-vdW against rev-vdW-DF2": {"on_each_member's_sign": {"agree": 2, "disagree": 0}, "on_each_pair's_order": {"agree": 1, "disagree": 0}, "mean_difference": 0.035, "mean_absolute_difference_as_percent_of_the_mean_size": 0.6, "mean_absolute_difference_in_changes_between_members_as_percent_of_their_mean_size": 4.2}, "RPBE against rev-vdW-DF2": {"on_each_member's_sign": {"agree": 2, "disagree": 0}, "on_each_pair's_order": {"agree": 1, "disagree": 0}, "mean_difference": 1.92, "mean_absolute_difference_as_percent_of_the_mean_size": 35.6, "mean_absolute_difference_in_changes_between_members_as_percent_of_their_mean_size": 70.4}}}]}